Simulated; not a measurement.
{"formula": "Na2MnGeO4", "space_group": "Pc", "property": "orbital make-up of the electronic states", "method": {"name": "r²SCAN+U (U = 1.7 eV on Mn), with Löwdin's projections of the states", "program": "our DFT code", "known_error": "In our tests on eleven compounds of Cr to Ni, VASP's U, which acts on other orbitals than our DFT code's, gave the d states 1 to 9 points more of the valence edge, in one made the lowest empty state another band's, and moved the d states' centre up by up to 0.4 eV and the anion's p down by up to 0.6 in the five where those were compared, while another choice of orbitals often changes a share by 10 to 60% of itself."}, "notes": ["Our DFT code projects the states on free atoms' orbitals, made orthogonal by Löwdin's method, and our own script averages over energy, so counts and shares are approximate.", "A shell's centre is the mean energy of the middle 80% of its filled states, over all its element's atoms, and its marks are the means around their 10% and 90% points. Its count includes its share of the bonds, so a formally empty shell has one too.", "What a shell has below the lowest energy that is counted, as in the 2s bands of N, O and F, is left out, so its count can be short.", "Energies are from the valence-band top, and states are counted down to −12 eV, or −17 for Ge 4s. A shell may have gaps between its marks, so its centre is a mean and needn't be a level. Weight in a distant band can pull a mark far out, and the centre too.", "The U lowers the filled states of the shell that it acts on and raises the empty ones, so these figures depend on its size.", "The shares of the highest filled and the lowest empty state are means over any states that are degenerate with them. Those within 0.3 eV can differ, since a flatter band nearby can outweigh that state.", "The remaining notes are on the crystal's structure and ground state.", "In our tests on oxides of divalent Mn or Ni, the gap in r²SCAN with a U was mostly too narrow, by up to 1.8 eV.", "r²SCAN+U can choose the wrong magnetic order, or give one to a crystal that really has none."], "caution": "Some of these results are doubtful; see the notes after them.", "values": {"filled_shells": {"Mn 3d": {"electrons_per_atom": 5.2, "centre_eV": -1.8, "lower_mark_eV": -4.2, "upper_mark_eV": -0.1}, "Ge 4s": {"electrons_per_atom": 0.5, "centre_eV": -7.29, "lower_mark_eV": -7.4, "upper_mark_eV": -6.7}, "Ge 4p": {"electrons_per_atom": 1.0, "centre_eV": -4.45, "lower_mark_eV": -4.9, "upper_mark_eV": -2.6}, "O 2p": {"electrons_per_atom": 5.2, "centre_eV": -2.85, "lower_mark_eV": -5.3, "upper_mark_eV": -1.0}}, "shares_within_0.3_eV_of_the_valence_band_top_percent": {"Mn 3d": 50, "O 2p": 45, "Ge 4p": 1, "the rest": 4}, "shares_within_0.3_eV_of_the_conduction_band_bottom_percent": {"O 2p": 7, "Ge 4s": 5, "the rest": 88}, "shares_of_the_highest_filled_state_percent": {"O 2p": 49, "Mn 3d": 47, "the rest": 3}, "shares_of_the_lowest_empty_state_percent": {"Ge 4s": 5, "O 2p": 4, "the rest": 91}}, "structure": {"cell": {"a": 5.41, "b": 5.768, "c": 8.92, "beta": 127.16}, "sites": [["Na", "2a", 0, 0.1676, 0], ["Na", "2a", 0.2529, 0.3226, 0.7555], ["Mn", "2a", 0.7383, 0.32, 0.2478], ["Ge", "2a", 0.4872, 0.1813, 0.5021], ["O", "2a", 0.1435, 0.1995, 0.4823], ["O", "2a", 0.4131, 0.3004, 0.2967], ["O", "2a", 0.5941, 0.1125, 0.0217], ["O", "2a", 0.7799, 0.336, 0.7054]], "relaxed_in": "r²SCAN+U (U = 1.7 eV on Mn)", "starting_structure": "a calculated one from the Open Quantum Materials Database"}, "ground_state": {"method": "r²SCAN+U", "program": "our DFT code", "energy_above_hull_meV_per_atom": 0, "magnetic_order": "antiferromagnetic"}, "notes_on_the_results": {"notes": ["The rest of the states lies in shells that aren't named, such as most elements' outer s, or in no orbital, as between the atoms. At the conduction-band bottom it is so large that the named shells are a poor description. Most metals' empty p shells aren't projected on, so their neighbours' counts and shares take in part of that weight."]}, "run_times": {"this_property": ["Our DFT code, r²SCAN+U single point with density of states (32 atoms, 4×4×4 k-mesh, 8×8×8 k-mesh for the density of states, spin-polarised): 14 min on 16 vCPUs (Intel Xeon)."]}}